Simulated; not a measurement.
{"property": "hyperfine couplings of a paramagnetic defect, as ESR and ENDOR would see them", "host": "monoclinic HfO₂", "formula": "HfO2", "defect": "Sc on a site of Hf next to Si on a site of Hf", "symbol": "Sc_Hf–Si_Hf", "charge": 0, "spin_S": "1/2", "method": "Every coupling is calculated by DFT, and not measured, in the plane-wave PAW program VASP 6.6.1 (a patched build), with the tensors as in Szász, Hornos, Marsman and Gali (Phys. Rev. B 88, 075202). Each is under its method's name: the screened hybrid HSE06; DD-PBE0, an unscreened hybrid with a share of 1/ε∞ = 0.22 of exact exchange (with ε∞ from r²SCAN in our DFT code); the meta-GGA r²SCAN; or the GGA PBEsol. With less exact exchange a trapped carrier tends to spread further. The cell has 144 sites, on r²SCAN's lattice from our DFT code, with the Γ point alone, a cutoff of 400 eV and the PAW files Hf_sv, O, Sc_sv and Si_GW. The starting structure and the spin came from an earlier search over sites, shapes and spins, in r²SCAN and HSE06 in our DFT code. HSE06 relaxed it at that spin, aiming at forces under 0.05 eV/Å. Each method was then made self-consistent at that one structure and spin, from HSE06's orbitals. The contact term includes VASP's perturbative term for the core's polarisation at O and Sc, which VASP finds with a GGA's potential in every method. It leaves out the frozen core's polarisation at Hf and Si. No quadrupole coupling is given for Hf, as the field gradient there depends too much on the PAW file or on spin–orbit coupling. The calculation is scalar-relativistic, with no spin–orbit coupling, and so has no g shift and no orbital term. It has no vibrations either. Nuclear spins, moments and abundances are from EasySpin's table, after Stone (IAEA INDC(NDS)-0658 and 0650).", "lab_check": "For nuclei other than transition-metal guests' own, the method passed its check against 73 measured couplings of 45 centres: HSE06's median error in a coupling's size was 7%, with 65 within 30%. DD-PBE0's was 7%, r²SCAN's 10% and PBEsol's 19%. HSE06's median error in 16 measured quadrupole couplings' sizes was 8%, and 58 of 71 centres had the point group of their source's model. Signs weren't checked, and many of the measured values were read from abstracts or from others' tables. Another 8 measured centres have no finished calculation.", "known_error": "In tests in HSE06 on a few centres, the largest coupling of the atom with the most spin changed by up to 7% in a cell twice as large (5 centres, in SiC, AlN, Si₃N₄ and HfO₂), by up to 3% with a higher cutoff and finer grids (9 centres), and by under 1% when relaxed further (10). In the first two of those tests, weaker couplings changed by up to 11% and 6%. All of those were at the Γ point. For five more centres in smaller cells of InGaZnO₄, In₂O₃ and ZnO, three of them at a mean-value point, the higher cutoff and finer grids changed none by over 4%. In narrower gaps the spin reaches further, and the errors are larger: for Se⁺ in Si, in PBEsol, 512 sites on a mesh changed the nearest Si's coupling by about 20%, and a weaker one by over a factor of two. Each PAW file was tested on a few small radicals or free ions, against all-electron X2C in PySCF in the same functional, with the coupling's operator by our own code. Each isotope below has VASP's error in a for the worst test with s-like spin, and for the worst with pure p or d spin, whose a comes from polarisation alone, where there was such a test. Those errors are percentages of the all-electron HSE06 value, and a positive one lies on the side away from zero. With p or d spin, much of r²SCAN's and PBEsol's difference from HSE06 in a is this error in the core's treatment, so b and the atoms' spins compare the functionals more fairly. The field gradients weren't tested in that way. Quadrupole couplings of B, Zn, Ga, Ge and In may be somewhat off. Searching 61 defects again, with three times the random moves, found a lower state at 7 of their 183 stable charges (4%).", "definitions": "Couplings are for H = S·A·I, with the state's whole spin S, and include the sign of the isotope's magnetic moment. The isotropic part a is the contact term. The axial part b is half of the dipolar principal value of largest size, so an axial tensor has a + 2b along its axis and a − b across it. At g = 2, 28.0 MHz splits a line by 1 mT. Vzz is the electric field gradient's principal value of largest size, and η is |Vxx − Vyy|/|Vzz|. In the methods other than HSE06, b and Vzz are from the principal values whose axes lie nearest to HSE06's. An atom's spin is the net spin, in electrons, of all the space that is nearer to it than to any other atom, so a vacancy's is shared among its neighbours. The parts by angular momentum are those within its PAW sphere, which misses much of a diffuse orbital and can take in some of a neighbour's. Places are in Å from the defect's middle. They and the axes are in the Cartesian frame of the primitive cell below. A small v is a vacancy.", "notes": ["The search met a lower state, at this charge or another, in which the host had rearranged further or another defect had formed. That state wasn't taken as a start."], "structure_in_HSE06": {"in_words": "One Sc lies on a 7-fold site of Hf, with 6 O at 2.05 to 2.27 Å. One Si lies 0.47 Å from a 7-fold site of Hf, with 5 O at 1.67 to 1.84 Å. Those two atoms are 4.22 Å apart.", "atoms_as_element_x_y_z_spin": ["Sc -1.43 1.52 0.30 0.00", "Si 1.43 -1.52 -0.30 0.00", "O -0.06 -2.26 -0.38 0.01", "O 1.13 -0.09 0.62 0.52", "O 2.52 -2.55 -1.26 0.00", "O 0.94 -0.60 -1.80 0.02", "O 2.19 -2.41 1.13 0.00", "O -0.13 2.93 -0.43 0.00", "O -2.91 2.60 1.31 0.00", "O -0.51 2.06 2.12 0.00", "O -1.94 -0.02 -1.09 0.00", "O -2.49 2.53 -1.33 0.00", "O -2.41 -0.10 1.53 0.00", "O 3.33 0.06 -1.18 0.00", "O 2.91 0.09 1.70 0.45"]}, "spin_on_all_atoms_by_element": {"HSE06": {"Hf": -0.02, "O": 1.02, "Sc": 0.0, "Si": 0.0}, "DD-PBE0": {"Hf": -0.02, "O": 1.02, "Sc": 0.0, "Si": 0.0}, "r²SCAN": {"Hf": -0.02, "O": 1.02, "Sc": 0.0, "Si": 0.0}, "PBEsol": {"Hf": -0.01, "O": 1.01, "Sc": 0.0, "Si": 0.0}}, "isotopes": {"²⁹Si": {"I": "1/2", "γ/2π_MHz/T": -8.465, "natural_abundance_percent": 4.6832, "tests_on_radicals": {"with s-like spin": {"all_electron_a_in_HSE06_MHz": -416, "VASP's_error_percent": {"HSE06": 1, "r²SCAN": -5, "PBEsol": 2}}, "with pure p spin": {"all_electron_a_in_HSE06_MHz": -145, "VASP's_error_percent": {"HSE06": 3, "r²SCAN": -15, "PBEsol": 8}}, "VASP's_error_in_b_in_HSE06_percent": -1}}, "⁴⁵Sc": {"I": "7/2", "γ/2π_MHz/T": 10.359, "Q_barn": -0.22, "natural_abundance_percent": 100.0, "tests_on_radicals": {"with pure d spin": {"all_electron_a_in_HSE06_MHz": -230, "VASP's_error_percent": {"HSE06": 3, "r²SCAN": -24, "PBEsol": 4}}, "with s-like spin": {"all_electron_a_in_HSE06_MHz": 1569, "VASP's_error_percent": {"HSE06": -4, "r²SCAN": 1, "PBEsol": -4}}, "VASP's_error_in_b_in_HSE06_percent": 13}}, "¹⁷O": {"I": "5/2", "γ/2π_MHz/T": -5.774, "Q_barn": -0.0256, "natural_abundance_percent": 0.038, "tests_on_radicals": {"with s-like spin": {"all_electron_a_in_HSE06_MHz": -275, "VASP's_error_percent": {"HSE06": 3, "r²SCAN": 15, "PBEsol": 6}}, "with pure p spin": {"all_electron_a_in_HSE06_MHz": -58.8, "VASP's_error_percent": {"HSE06": 5, "r²SCAN": 69, "PBEsol": 19}}, "VASP's_error_in_b_in_HSE06_percent": 2}}, "¹⁷⁷Hf": {"I": "7/2", "γ/2π_MHz/T": 1.728, "Q_barn": 3.37, "natural_abundance_percent": 18.6, "tests_on_radicals": {"with pure d spin": "none", "with s-like spin": {"all_electron_a_in_HSE06_MHz": 511, "VASP's_error_percent": {"HSE06": 10, "r²SCAN": 10, "PBEsol": 12}}, "VASP's_error_in_b_in_HSE06_percent": -7}}}, "about_the_shells": "No symmetry was imposed on the runs. The approximate point group has those of the crystal's operations that keep the nearby atoms within 0.07 Å (0.2 Å in a flexible network, if its bonds match), and the main spins and their couplings within 15%, in HSE06 or on a mesh if one was run. Spins and tensors are averaged over it, since the supercell and its k-point often have less symmetry than the defect. Where they split like nuclei by more than that, the group found is too low. A shell is the nuclei of one element that lie about as far from the defect's middle and whose principal values match within about 5% of the largest, by symmetry or by chance. Its values are their mean, and its place, neighbours and axis are those of one of them. Only the defect's own atoms, those with the most spin and the most strongly coupled are given, and none that lies nearly as close to the defect's image in the next cell. The values are for one frozen structure, whose spin can be gathered on fewer atoms than ESR finds. A real centre that hops or tunnels between like distortions shows their average, and one on another of the host's sites may differ.", "approximate_point_group": "C1", "shells": [{"nucleus": "²⁹Si", "count": 1, "role": "the defect's own", "place_Å": "1.43 -1.52 -0.30", "from_the_nearest_atom_with_the_most_spin_Å": 1.73, "neighbours": "5 O at 1.67 to 1.84 Å", "spin_on_each_atom": {"HSE06": -0.004, "DD-PBE0": -0.004, "r²SCAN": -0.004, "PBEsol": -0.002}, "spin_in_its_sphere_in_HSE06": {"s": -0.002, "p": -0.004, "d": 0.001}, "isotropic_a_MHz": {"HSE06": 20.8, "DD-PBE0": 20.2, "r²SCAN": 21.3, "PBEsol": 17.9}, "axial_b_MHz": {"HSE06": -0.48, "DD-PBE0": -0.48, "r²SCAN": -0.37, "PBEsol": -0.47}, "principal_values_in_HSE06_MHz": [21.6, 21.0, 19.8], "axis_of_b_in_HSE06": "-0.39 0.73 0.56"}, {"nucleus": "⁴⁵Sc", "count": 1, "role": "the defect's own", "place_Å": "-1.43 1.52 0.30", "from_the_nearest_atom_with_the_most_spin_Å": 3.04, "neighbours": "6 O at 2.05 to 2.27 Å", "spin_on_each_atom": {"HSE06": 0.002, "DD-PBE0": 0.002, "r²SCAN": 0.002, "PBEsol": 0.003}, "isotropic_a_MHz": {"HSE06": 0.36, "DD-PBE0": 0.42, "r²SCAN": 0.42, "PBEsol": 1.04}, "core's_part_of_a_in_HSE06_MHz": 0.0, "axial_b_MHz": {"HSE06": 0.79, "DD-PBE0": 0.81, "r²SCAN": 0.86, "PBEsol": 0.91}, "principal_values_in_HSE06_MHz": [1.94, -0.51, -0.36], "axis_of_b_in_HSE06": "0.86 -0.49 0.16", "quadrupole_coupling_eQVzz/h_MHz": {"HSE06": -34.0, "DD-PBE0": -33.9, "r²SCAN": -34.1, "PBEsol": -32.7}, "η_in_HSE06": 0.43}, {"nucleus": "¹⁷O", "count": 1, "role": "the one with the most spin in HSE06", "place_Å": "1.13 -0.09 0.62", "neighbours": "1 Si at 1.73 Å and 1 Hf at 2.21 Å", "spin_on_each_atom": {"HSE06": 0.518, "DD-PBE0": 0.514, "r²SCAN": 0.497, "PBEsol": 0.468}, "spin_in_its_sphere_in_HSE06": {"s": 0.012, "p": 0.442}, "isotropic_a_MHz": {"HSE06": -68.5, "DD-PBE0": -64.9, "r²SCAN": -92.0, "PBEsol": -45.1}, "core's_part_of_a_in_HSE06_MHz": 72.4, "axial_b_MHz": {"HSE06": -84.7, "DD-PBE0": -83.9, "r²SCAN": -81.2, "PBEsol": -73.9}, "principal_values_in_HSE06_MHz": [-238, 16.4, 15.9], "axis_of_b_in_HSE06": "0.87 0.01 0.50", "quadrupole_coupling_eQVzz/h_MHz": {"HSE06": 8.43, "DD-PBE0": 8.35, "r²SCAN": 7.99, "PBEsol": 7.49}, "η_in_HSE06": 0.67}, {"nucleus": "¹⁷O", "count": 1, "place_Å": "2.91 0.09 1.70", "from_the_nearest_atom_with_the_most_spin_Å": 2.1, "neighbours": "1 O at 2.10 Å and 3 Hf at 2.10 to 2.16 Å", "spin_on_each_atom": {"HSE06": 0.452, "DD-PBE0": 0.451, "r²SCAN": 0.445, "PBEsol": 0.426}, "spin_in_its_sphere_in_HSE06": {"s": 0.013, "p": 0.391}, "isotropic_a_MHz": {"HSE06": -78.5, "DD-PBE0": -75.1, "r²SCAN": -97.6, "PBEsol": -55.6}, "core's_part_of_a_in_HSE06_MHz": 64.2, "axial_b_MHz": {"HSE06": -75.1, "DD-PBE0": -74.7, "r²SCAN": -73.6, "PBEsol": -68.1}, "principal_values_in_HSE06_MHz": [-229, -3.72, -3.18], "axis_of_b_in_HSE06": "0.76 0.26 0.59", "quadrupole_coupling_eQVzz/h_MHz": {"HSE06": -6.02, "DD-PBE0": -6.0, "r²SCAN": -5.78, "PBEsol": -5.35}, "η_in_HSE06": 0.21}, {"nucleus": "¹⁷⁷Hf", "count": 1, "place_Å": "1.19 1.02 2.53", "from_the_nearest_atom_with_the_most_spin_Å": 2.21, "neighbours": "7 O at 2.03 to 2.25 Å", "spin_on_each_atom": {"HSE06": -0.016, "DD-PBE0": -0.015, "r²SCAN": -0.014, "PBEsol": -0.01}, "spin_in_its_sphere_in_HSE06": {"s": -0.001, "p": -0.001, "d": -0.015}, "isotropic_a_MHz": {"HSE06": -22.2, "DD-PBE0": -21.3, "r²SCAN": -19.8, "PBEsol": -15.9}, "axial_b_MHz": {"HSE06": -0.69, "DD-PBE0": -0.66, "r²SCAN": -0.64, "PBEsol": -0.51}, "principal_values_in_HSE06_MHz": [-23.5, -22.1, -20.8]}, {"nucleus": "¹⁷⁷Hf", "count": 1, "place_Å": "3.37 -1.54 2.94", "from_the_nearest_atom_with_the_most_spin_Å": 3.54, "neighbours": "7 O at 2.02 to 2.33 Å", "spin_on_each_atom": {"HSE06": -0.001, "DD-PBE0": -0.001, "r²SCAN": -0.001, "PBEsol": 0.001}, "spin_in_its_sphere_in_HSE06": {"d": -0.001}, "isotropic_a_MHz": {"HSE06": -9.33, "DD-PBE0": -9.18, "r²SCAN": -10.9, "PBEsol": -9.27}, "axial_b_MHz": {"HSE06": 0.7, "DD-PBE0": 0.7, "r²SCAN": 0.65, "PBEsol": 0.69}, "principal_values_in_HSE06_MHz": [-10.3, -9.76, -7.94], "axis_of_b_in_HSE06": "0.35 0.90 -0.26"}, {"nucleus": "¹⁷⁷Hf", "count": 1, "place_Å": "3.79 1.45 0.28", "from_the_nearest_atom_with_the_most_spin_Å": 3.1, "neighbours": "7 O at 2.05 to 2.24 Å", "spin_on_each_atom": {"HSE06": -0.004, "DD-PBE0": -0.004, "r²SCAN": -0.004, "PBEsol": -0.003}, "spin_in_its_sphere_in_HSE06": {"d": -0.004}, "isotropic_a_MHz": {"HSE06": -8.85, "DD-PBE0": -8.64, "r²SCAN": -9.35, "PBEsol": -8.01}, "axial_b_MHz": {"HSE06": -0.43, "DD-PBE0": -0.42, "r²SCAN": -0.45, "PBEsol": -0.36}, "principal_values_in_HSE06_MHz": [-9.71, -8.48, -8.36], "axis_of_b_in_HSE06": "0.39 0.77 -0.51"}, {"nucleus": "¹⁷O", "count": 1, "place_Å": "0.94 -0.60 -1.80", "from_the_nearest_atom_with_the_most_spin_Å": 2.48, "neighbours": "1 Si at 1.83 Å and 2 Hf at 2.11 Å", "spin_on_each_atom": {"HSE06": 0.016, "DD-PBE0": 0.017, "r²SCAN": 0.023, "PBEsol": 0.029}, "spin_in_its_sphere_in_HSE06": {"p": 0.014}, "isotropic_a_MHz": {"HSE06": -2.91, "DD-PBE0": -2.86, "r²SCAN": -4.23, "PBEsol": -2.75}, "core's_part_of_a_in_HSE06_MHz": 2.42, "axial_b_MHz": {"HSE06": -3.22, "DD-PBE0": -3.32, "r²SCAN": -4.17, "PBEsol": -4.9}, "principal_values_in_HSE06_MHz": [-9.35, 0.34, 0.28], "axis_of_b_in_HSE06": "-0.28 0.41 0.87", "quadrupole_coupling_eQVzz/h_MHz": {"HSE06": -2.87, "DD-PBE0": -2.85, "r²SCAN": -2.71, "PBEsol": -2.54}, "η_in_HSE06": 0.81}], "agreement_between_methods": {"about": "Each is against HSE06. The overlap is 1 − Σ|s − s′|/Σ(|s| + |s′|) over all atoms, and is 1 where their spins are the same. The counts and the mean are over the shells above that have a principal value of 5 MHz or more in HSE06, and the mean is of the changes' sizes, in the principal value whose axis lies nearest to that of HSE06's largest. DD-PBE0 has nearly HSE06's share of exact exchange in this host, so their agreement is little test.", "DD-PBE0": {"overlap_of_the_atoms'_spins": 0.99, "shells_with_the_same_sign_of_a": "7 of 7", "same_strongest_shell": true, "mean_change_in_the_largest_principal_value_percent": 2}, "r²SCAN": {"overlap_of_the_atoms'_spins": 0.97, "shells_with_the_same_sign_of_a": "7 of 7", "same_strongest_shell": true, "mean_change_in_the_largest_principal_value_percent": 11}, "PBEsol": {"overlap_of_the_atoms'_spins": 0.93, "shells_with_the_same_sign_of_a": "7 of 7", "same_strongest_shell": true, "mean_change_in_the_largest_principal_value_percent": 17}}, "host_crystal": {"space_group": "P2_1/c", "primitive_cell_Å": ["5.1136 0.0000 -0.0068", "0.0000 5.1816 0.0000", "-0.8647 0.0000 5.2237"], "supercell_matrix": [[-1, 2, -1], [1, 2, 1], [2, -1, -1]], "nearest_image_Å": 12.4}, "run_times": ["a rough start in PBEsol or PBEsol+U, an HSE06 relaxation, and the couplings in HSE06 and then in the three other methods, in VASP (144 atoms): 8,825 s on 16 vCPUs (AMD EPYC)."]}